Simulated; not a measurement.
{"formula": "CaZr4(PO4)6", "space_group": "R-3", "property": "surface energy and band edges", "of": {"face": "(0 0 0 1)", "termination": "Zr, with 3 O at 0.26 Å beneath it as cut"}, "method": {"name": "r²SCAN on a slab, with HSE06 for the band edges that are marked so", "program": "dft", "known_error": "In our tests on ten faces, ionisation energies were on average 0.4 eV off in HSE06 and 0.8 in r²SCAN, and up to 1.1 and 1.7 too low (MgO), and seven faces' affinities 0.3 and 0.4 eV off on average, and up to 0.9 and 1.2; the surface energy is untested."}, "notes": ["The band edges are the crystal's own, and leave out the face's states in the gap.", "The cut breaks 8.8 Zr–O (2.02 Å) bonds per nm², for the two new faces together.", "The slab is bare and stoichiometric. A learned potential (PET-OMat) chose its cut and starting positions, from which r²SCAN relaxed it, with its middle held. A reconstruction may have been missed.", "The remaining notes are on the crystal's structure and ground state.", "The gap in r²SCAN is typically 20 to 30% too narrow, by our tests."], "caution": "Some of these results are doubtful; see the notes after them.", "values": {"surface_energy_J_per_m2": 0.92, "ionisation_energy_eV": 7.72, "electron_affinity_eV": 2.75, "ionisation_energy_hse06_eV": 8.55, "electron_affinity_hse06_eV": 2.35, "gap_at_face_eV": 4.72, "empty_surface_states_below_conduction_bottom_eV": 0.26, "tensile_surface_stress_averaged_over_directions_N_per_m": 2.6, "outer_atoms_move_out_from_slab_middle_A": {"Zr": -0.67}}, "structure": {"cell": {"a": 8.857, "c": 22.641}, "sites": [["Ca", "3a", 0, 0, 0], ["Zr", "6c", 0, 0, 0.1485], ["Zr", "6c", 0, 0, 0.3613], ["P", "18f", 0.0109, 0.293, 0.7469], ["O", "18f", 0.0086, 0.1964, 0.8036], ["O", "18f", 0.0131, 0.8302, 0.917], ["O", "18f", 0.0406, 0.2132, 0.4096], ["O", "18f", 0.042, 0.2088, 0.6932]], "relaxed_in": "r²SCAN", "starting_structure": "a calculated one from the Materials Project", "slab": {"atoms": 105, "thickness_A": 22.6, "surface_cell": {"a": 8.86, "b": 8.86, "gamma": 120.0}}}, "ground_state": {"method": "r²SCAN", "program": "dft", "energy_above_hull_meV_per_atom": 0, "magnetic_order": "none"}, "notes_on_the_results": {"notes": ["Relaxing moves O atoms by up to 1.6 Å, so the values are of a face that has rearranged, and may no longer end as it was cut.", "The surface energy isn't converged with thickness: a thinner slab gives 1.06 J/m²."]}, "run_times": {"this_property": ["The learned potential PET-OMat, first guess at the structure, which DFT may not use (35 atoms): 11 s on 4 vCPUs (Intel Xeon).", "The learned potential PET-OMat, screening and relaxations of candidate slabs, 4 runs: from 3.9 min (at most 128 atoms, 1 face) to 18 min (at most 200 atoms, 6 faces) on 16 vCPUs (AMD EPYC), summing to 44 min.", "r²SCAN relaxation in a fixed cell, 5 runs (4 k-points, cell with vacuum): from 20 s (70 atoms, 7 steps) to 1.9 min (105 atoms, 15 steps) on 16 vCPUs (AMD EPYC), summing to 4.5 min.", "r²SCAN single point, 10 runs: from 11 s (70 atoms, 4 k-points, cell with vacuum) to 5.5 min (105 atoms, 42 k-points, cell with vacuum) on 16 vCPUs (AMD EPYC), summing to 12 min.", "r²SCAN single point, 3 runs (35 atoms, 36 k-points): 34 to 43 s each on 4 vCPUs (AMD EPYC), summing to 1.9 min.", "r²SCAN single point with band energies, 2 runs (105 atoms, 9 k-points, cell with vacuum): 49 s (bands at 8 k-points) and 2.2 min (bands at 17 k-points) on 16 vCPUs (AMD EPYC).", "r²SCAN single point with band energies (35 atoms, 16 k-points, bands at 1 k-point): 15 s on 4 vCPUs (AMD EPYC).", "HSE06 single point with band energies (35 atoms, 16 k-points, bands at 1 k-point): 30 s on 16 vCPUs (AMD EPYC).", "HSE06 single point, 2 runs (70 atoms, 4 k-points, cell with vacuum): 54 s to 1.7 min each on 16 vCPUs (AMD EPYC).", "Together these used 18 vCPU-hours.", "These runs were for 4 cuts of its faces together."]}}